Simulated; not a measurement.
{"formula": "RbUOSe2", "space_group": "P2_1/m", "property": "band gap", "method": {"name": "HSE06, without phonons or spin–orbit coupling", "program": "dft", "known_error": "We have no test on such magnets, and in our tests on four magnetic dioxides of actinides HSE06 missed the measured gap by 0.3 eV on average."}, "notes": ["Whether the gap is direct is judged in the zone of the magnetic cell, which is twice as large as the crystal's primitive cell and folds its bands.", "Spin–orbit coupling, which is left out, splits a partly filled f shell, and may change this gap markedly.", "The remaining notes are on the crystal's structure and ground state.", "A partly filled 5f shell has several states in r²SCAN, and a calculation can end in one that is up to 0.1 eV per atom above the lowest, with another gap and another ranking of the magnetic orders.", "The ground state's moments on uranium are the spins alone, without the orbital moments that spin–orbit coupling brings. The real moments on uranium, and their order, may be quite different, or they may vanish.", "r²SCAN puts the filled 5f levels of uranium too high and the empty ones too low, so the real gap may be much wider than r²SCAN's.", "r²SCAN+rVV10 can choose the wrong magnetic order, or give one to a crystal that really has none."], "values": {"band_gap_eV": 2.65, "gap_type": "indirect", "least_direct_gap_eV": 2.7, "band_gap_with_spin_orbit_eV": null, "sizes_of_the_largest_moments_within_atomic_spheres_μB": {"U": 0.82}}, "structure": {"cell": {"a": 7.642, "b": 4.255, "c": 9.183, "beta": 105.4}, "sites": [["Rb", "2e", 0.1843, 0.25, 0.316], ["U", "2e", 0.3095, 0.25, 0.8244], ["O", "2e", 0.0609, 0.25, 0.7656], ["Se", "2e", 0.6605, 0.25, 0.3651], ["Se", "2e", 0.6918, 0.25, 0.9601]], "relaxed_in": "r²SCAN+rVV10", "starting_structure": "a calculated one from the Alexandria database"}, "ground_state": {"method": "r²SCAN+rVV10", "program": "dft", "energy_above_hull_meV_per_atom": 70, "band_gap_eV": 1.04, "band_gap_with_spin_orbit_eV": 0.81, "magnetic_order": "antiferromagnetic"}, "notes_on_the_results": {"notes": ["HSE06 with spin–orbit coupling isn't set up here for magnets. The change that the coupling makes in r²SCAN+rVV10 would leave a gap of 2.42 eV, but what it does to this partly filled shell there needn't hold in HSE06."]}, "run_times": {"this_property": ["HSE06 single point with band energies, 2 runs (20 atoms, 18 k-points, bands at 7 k-points, spin-polarised): 17 to 18 min each on 32 vCPUs (Intel Xeon).", "PBEsol+U single point, 2 runs (20 atoms, 6 k-points, spin-polarised): 35 s to 5.0 min each on 4 vCPUs (Intel Xeon).", "PBEsol+U search for the lowest filling of the orbitals (20 atoms, 6 k-points, spin-polarised, light settings): 9.8 min on 4 vCPUs (Intel Xeon).", "Together these used 20 vCPU-hours."]}}